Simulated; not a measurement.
{"formula": "CuScO2", "space_group": "P6_3/mmc", "property": "point defect", "of": {"defect": "Cl on O's site"}, "method": {"name": "r²SCAN supercell at one k-point, searched from several starting structures in PBEsol, relaxed in VASP, given its energies by single points in our DFT code, corrected for its size, and set against HSE06's band edges", "program": "VASP 6.6.1 for the supercells' structures, with our DFT code for their energies, our DFT code for the band edges and the permittivity, and pydefect 0.10.1 for the correction", "known_error": "Twenty donors' levels were 0.15 eV from measured ones on average, but the seven deeper than 0.1 eV were 0.4 off and the worst 1.4; formation energies were 0.5 eV off for Schottky and Frenkel pairs, nearly all in halides, and a like calculation of neutral oxygen vacancies was 0.8 eV off. All those tests but the oxygen vacancies' had VASP's energies for the supercells, and not our DFT code's. The cells weren't relaxed again in our DFT code, which would usually change the energies only slightly. A capture's relaxation and emission peak are more sensitive to that."}, "notes": ["Charges from +1 to −3 were calculated, in a supercell of 72 atoms whose images lie 9.6 Å apart. There, at one mean-value k-point, away from Γ, VASP relaxed 18 defect structures with PBEsol, and then, with r²SCAN, the best at each charge that the defect held. A relaxation stops, often at its first step in the second functional, once it is predicted to gain under 4 meV more in the first or 8 meV in the second, and that gain is counted. One that runs out of steps may have up to 50 meV left. The size correction (after Kumagai and Oba) uses a static permittivity of 8.0 to 14.7 by axis.", "Cl₂ and O₂ are taken as no richer than at 1000 K and 1 bar, and all else is at 0 K.", "The remaining notes are on the crystal's structure and ground state.", "r²SCAN binds monovalent Cu in oxides too weakly against divalent Cu and the metal, by about 0.1 eV for each Cu atom in our test against measurement. So it makes Cu₂O unstable against CuO and Cu, though the real one is stable.", "r²SCAN puts Cu's and Ag's filled d levels too high, so such a compound's gap is typically 0.8 to 1.5 eV too narrow, and can close."], "caution": "Some of these results are doubtful; see the notes after them.", "structure": {"cell": {"a": 3.216, "c": 11.351}, "sites": [["Cu", "2c", "1/3", "2/3", 0.25], ["Sc", "2a", 0, 0, 0], ["O", "4f", "1/3", "2/3", 0.0895]], "relaxed_in": "r²SCAN", "starting_structure": "a measured one from the Crystallography Open Database"}, "values": {"host_band_gap_eV": 3.67, "stable_charges": [1, -1], "further_charges_may_be_stable": true, "transition_levels": [{"charges": "+1/-1", "above_valence_band_eV": 2.6, "below_conduction_band_eV": 1.06}], "formation_energy_with_fermi_level_at_valence_band_top_eV": {"+1": 1.07, "0": 3.75, "-1": 6.27}, "formation_energy_with_fermi_level_in_mid_gap_eV": 2.9, "growth_for_these_energies": {"favours_the_defect": "most", "chemical_potentials_from_elements_at_0_K_eV": {"Cl": -1.2, "O": -1.54}, "in_equilibrium_with": ["the phases into which the crystal would decompose, in its place", "Cl₂ gas at 1000 K and 1 bar", "elemental Cu", "solid Sc₂O₃ from the Materials Project"]}, "capture_of_a_carrier": {"charge_before": -1, "captures": "hole", "zero_phonon_line_eV": 2.53, "relaxation_energy_eV": 0.83, "mean_phonon_energy_meV": 47, "huang_rhys_factor": null, "classical_barrier_to_nonradiative_capture_eV": 0.86, "emission_peak_if_radiative_eV": 1.69, "emission_width_at_300_K_eV": 0.55}}, "ground_state": {"method": "r²SCAN", "program": "our DFT code", "energy_above_hull_meV_per_atom": 12, "magnetic_order": "none"}, "notes_on_the_results": {"notes": ["Aligned by the mean electrostatic potential, HSE06's valence-band top lies 0.69 eV below r²SCAN's, and its conduction-band bottom 0.36 eV above r²SCAN's, whose gap is 2.62 eV with the supercell's settings. Unless it is said below, a deep level stays put while those edges move, so its depth changes by that edge's shift.", "The formation energies and levels are from single points in our DFT code with r²SCAN, at the same k-point, on the structures that VASP relaxed: the perfect cell's and the defect's at charges of +1, 0, −1, −2 and −3. The elements' energies are our DFT code's too, as the chemical potentials are. The structures, the spins, the orbitals that decide which states count and the relaxation that follows a capture are VASP's. So are r²SCAN's own gap and band edges above.", "The level (+1/−1) takes more than one electron at once, but there the charge 0 lies 0.08 eV higher, so near that a negative U isn't shown.", "At a charge of +1, it has 1 Cu at 2.17 Å and 3 Sc at 2.58 to 2.65 Å, where O had 1 Cu at 1.82 Å and 3 Sc at 2.12 Å, and lies 0.6 Å off the site, and one Cu atom has moved 1.2 Å off its site. At a charge of −1, it has 1 Cu at 2.16 Å and 3 Sc at 2.57 to 2.76 Å, where O had 1 Cu at 1.82 Å and 3 Sc at 2.12 Å, and lies 0.5 Å off the site, and one Cu atom has moved 1.2 Å off its site. At a charge of −3, it has 1 Cu at 2.24 Å and 3 Sc at 2.60 to 2.80 Å, where O had 1 Cu at 1.82 Å and 3 Sc at 2.12 Å, and lies 0.6 Å off the site, and one Cu atom has moved 1.5 Å away from the defect's site.", "These energies put the crystal 12 meV per atom above its competing phases of other formulas, which is within the functional's error, so it is taken as level with them, which narrows the chemical potentials' range or fixes them.", "At a charge of −1 the defect can capture a hole from the valence-band top, which frees 2.53 eV. The atoms then move, by 9.0 amu^½ Å in mass-weighted distance, and give 0.83 eV to phonons, so the emission peaks at 1.69 eV. Of that relaxation, 0.13 eV is the correction for the cell's size, mostly for the ions' polarisation beyond it. The motion and its forces are only those within the cell. By the forces that set off that motion, the phonons' mean energy is 47 meV, and so the Huang–Rhys factor is 18. That makes the band 0.47 eV wide at half its height in the cold, and 0.55 eV at 300 K. The two states' parabolas cross 0.86 eV up, which is the classical barrier to capture without light. Any error in HSE06's gap passes into these energies. This capture is at the level (0/−1), 2.53 eV above the valence-band top and 1.14 eV below the conduction-band bottom. That isn't among the levels above, since the state at a charge of 0 misses being stable by 0.08 eV where it comes nearest. In that state, with one unpaired electron and 60% of the atoms' spin on three Cu and one Sc, it has 1 Cu at 2.19 Å and 3 Sc at 2.54 to 2.68 Å, where O had 1 Cu at 1.82 Å and 3 Sc at 2.12 Å, and lies 0.7 Å off the site, and one Cu atom has moved 1.1 Å off its site. Stiff modes rule the phonons' mean energy, and far softer ones the atoms' motion, so that Huang–Rhys factor can't be trusted. In our tests in GaN, this method's emission peaks were 0.15 to 0.9 eV too low.", "At a charge of −3, but for the move of the conduction-band bottom to HSE06's, electrons are bound hardly more deeply than in the perfect crystal, if at all, and may lie on the host. So that charge isn't counted. Whether a charge more negative than −1 is stable isn't known, since that turns on an energy that this method can't give.", "These numbers aren't settled, and are only for information. With the Fermi level at the valence-band top, the formation energy came out at 9.26 eV at a charge of −2 and 11.81 eV at −3. Counted from the valence-band top, the runs put the level (−1/−3) at 2.77 eV.", "Only the nearest neighbours are listed, so longer bonds may be left out. HSE06 often makes so wide a gap too narrow, by a few tenths of an eV or, in the widest, by over 2 eV, so levels may lie further from one edge or both than is given, and one just inside the true gap may be missed. The edges' error also passes into the formation energies of charged states, and of those with a shallow or localised carrier."]}, "run_times": {"this_property": ["Our DFT code, r²SCAN single point, 7 runs: from 5 s (8 atoms, 98 k-points) to 48 s (72 atoms, 1 k-point, spin-polarised, charged cell) on 4 vCPUs, summing to 3.0 min.", "Our DFT code, HSE06 single point with band energies (8 atoms, 98 k-points, bands at 4 k-points): 30 s on 16 vCPUs (AMD EPYC).", "Our DFT code, r²SCAN single point with band energies (8 atoms, 243 k-points, bands at 4 k-points): 5 s on 4 vCPUs (AMD EPYC).", "Our DFT code, r²SCAN DFPT Γ-point phonons, permittivity and Born charges with their ground state (8 atoms, 243 k-points, further k-points of its own for the field's response): 18 s on 16 vCPUs (AMD EPYC).", "pydefect, finite-size charge corrections, 20 runs: 2 to 4 s each on 4 vCPUs, summing to 52 s.", "Its runs, timed or not, include those on the perfect crystal, and any on an element, but not those behind its hull of competing phases."]}}